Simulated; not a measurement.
{"formula": "Bi2CuSnS5", "space_group": "Cmc2_1", "property": "relaxed structure and formation energy", "method": {"name": "r²SCAN", "program": "dft", "known_error": "On compounds other than oxides and halides in our tests, it missed measured formation enthalpies by 0.06 eV per atom and volumes by 1.6% on average. Its competing phases and elements may have used any of our builds. Put on one zero, their energies agreed within 0.13 meV per atom in nine of ten, but about one magnetic run in fifty ended in another state."}, "notes": ["A learned potential took the relaxation's first steps, and DFT finished it. No distortion of lower symmetry was looked for, except any that an order of spins or orbitals brings, so the crystal may be unstable against one.", "The values with spin–orbit coupling rest on a further run, with no atom moved. All the others leave it out. In our tests on four compounds of Pb, formation energies lay 0.12 eV per atom below measured enthalpies on average without the coupling, and 0.03 below with it.", "The hull is built from a list of measured and predicted phases of these elements, in the same method. Most of those were relaxed by a learned potential and then loosely by DFT, which in a few left the potential's cell as it was.", "In our tests the cohesive energies of 22 transition metals missed by 0.4 eV per atom on average, and a compound carries its elements' errors in proportion.", "Without spin–orbit coupling, which lowers free atoms of Tl, Pb, Bi and Po, the cohesive energy is too high.", "The states at the Fermi level are averaged over about 0.1 eV.", "A label such as Bi1 counts that element's sites, in the structure's order.", "Our list of phases has no other structure of this formula, so none was compared."], "values": {"formation_energy_eV_per_atom": -0.369, "energy_above_hull_meV_per_atom": 69, "cohesive_energy_eV_per_atom": 3.31, "band_gap_eV": 0.0, "states_at_fermi_level_per_eV_per_atom": 0.34, "unenhanced_sommerfeld_coefficient_mJ_per_K2_per_mol_of_atoms": 0.79, "density_g_per_cm3": 6.08, "volume_Å3_per_atom": 23.06, "magnetic_order": "none", "formation_energy_with_spin_orbit_eV_per_atom": -0.308, "band_gap_with_spin_orbit_eV": 0.0, "states_at_fermi_level_with_spin_orbit_per_eV_per_atom": 0.35, "dimensions_of_bonding": 3, "is_polar": true, "nearest_neighbours_Å": {"Cu–S": 2.29, "Bi–S": 2.63, "Sn–S": 2.65}, "neighbours": {"Bi1": "5 S (1 at 2.67, 2 at 2.68 and 2 at 3.01 Å) [1 more S at 3.48 Å]", "Bi2": "7 S (5 at 2.63 to 3.01 and 2 at 3.39 Å) [1 more S at 3.73 Å]", "Cu": "4 S (2 at 2.29, 1 at 2.31 and 1 at 2.32 Å) [CuS₄ tetrahedron, angles 107 to 116°]", "Sn": "6 S at 2.65 to 2.86 Å [SnS₆ octahedron, angles 80 to 103°]", "S1": "2 Cu at 2.29 Å (116° apart), 1 Bi at 2.67 Å and 1 Sn at 2.69 Å", "S2": "2 Sn at 2.65 Å (95° apart) and 2 Bi at 3.01 Å", "S3": "3 Bi (1 at 2.63 and 2 at 3.01 Å) and 2 Sn at 2.76 Å", "S4": "1 Cu at 2.32 Å, 2 Bi at 2.73 Å and 1 Sn at 2.86 Å", "S5": "1 Cu at 2.31 Å and 4 Bi (2 at 2.68 and 2 at 3.39 Å)"}, "shortest_distances_of_other_pairs_Å": {"Bi–Sn": 3.74, "Bi–Cu": 3.86, "Bi–Bi": 3.9, "Cu–Cu": 3.9, "Sn–Sn": 3.9}, "lowest_mixture_of_other_formulas": [{"formula": "Bi2S3", "space_group": "Pnma", "share_of_atoms": 0.556, "formation_energy_eV_per_atom": -0.427, "structure_is_from": "the Materials Project"}, {"formula": "Cu3SnS4", "space_group": "I-42m", "share_of_atoms": 0.296, "formation_energy_eV_per_atom": -0.435, "structure_is_from": "Alexandria"}, {"formula": "SnS", "space_group": "Pnma", "share_of_atoms": 0.148, "formation_energy_eV_per_atom": -0.488, "structure_is_from": "the Materials Project"}], "energy_above_that_mixture_meV_per_atom": 69}, "structure": {"cell": {"a": 3.896, "b": 17.137, "c": 12.435}, "sites": [["Bi", "4a", 0, 0.0983, 0], ["Bi", "4a", 0, 0.1422, 0.432], ["Cu", "4a", 0, 0.4973, 0.733], ["Sn", "4a", 0, 0.2024, 0.7353], ["S", "4a", 0, 0.0514, 0.795], ["S", "4a", 0, 0.2901, 0.0914], ["S", "4a", 0, 0.2931, 0.3921], ["S", "4a", 0, 0.366, 0.7792], ["S", "4a", 0, 0.4962, 0.0475]], "relaxed_in": "r²SCAN", "before_relaxation": {"source": "a calculated one from the Alexandria database", "space_group": "Cmc2_1", "cell": {"a": 3.948, "b": 17.01, "c": 12.683}, "sites": [["Bi", "4a", 0, 0.1003, 0], ["Bi", "4a", 0, 0.1415, 0.4474], ["Cu", "4a", 0, 0.4972, 0.7375], ["Sn", "4a", 0, 0.2064, 0.742], ["S", "4a", 0, 0.0521, 0.7966], ["S", "4a", 0, 0.2847, 0.0978], ["S", "4a", 0, 0.2942, 0.3979], ["S", "4a", 0, 0.3683, 0.7966], ["S", "4a", 0, 0.4972, 0.0541]]}}, "notes_on_the_results": {"notes": ["Through its 5 S, Bi1 shares a face with 1 Sn, edges with 3 Bi, and corners with 4 Bi (Bi–S–Bi 122 to 141°), 4 Cu and 2 Sn. Through its 7 S, Bi2 shares faces with 2 Bi, edges with 1 Bi and 3 Sn, and corners with 4 Bi, 4 Cu and 2 Sn. Through its 4 S, Cu shares corners with 8 Bi, 2 Cu (Cu–S–Cu 116°) and 3 Sn. Through its 6 S, Sn shares a face with 1 Bi, edges with 3 Bi and 2 Sn, and corners with 4 Bi and 3 Cu.", "The formation energy is relative to rhombohedral Bi, fcc Cu, grey Sn and orthorhombic S₈.", "No lower state came from starting with parallel or opposed spins."]}, "run_times": {"relaxation_and_ground_state": ["The learned potential PET-MAD, first guess at the structure, which DFT may not use (18 atoms): 13 s on 4 vCPUs (AMD EPYC).", "r²SCAN single point, 2 runs (18 atoms): 20 s (80 k-points, light settings) and 32 s (24 k-points, spin-polarised) on 4 vCPUs (AMD EPYC).", "r²SCAN single point, 8 runs: from 15 s (18 atoms, 80 k-points, spin-polarised, light settings) to 47 s (36 atoms, 40 k-points, spin-polarised, light settings) on 16 vCPUs (AMD EPYC), summing to 3.3 min.", "r²SCAN relaxation (18 atoms, 120 k-points, 8 steps): 34 s on 16 vCPUs (AMD EPYC).", "r²SCAN single point with band energies (18 atoms, 120 k-points, bands at 133 k-points): 29 s on 16 vCPUs (AMD EPYC).", "r²SCAN single point with density of states (18 atoms, 81 k-points, 648-point k-mesh for the density of states): 26 s on 16 vCPUs (AMD EPYC).", "r²SCAN+SOC single point with density of states (18 atoms, 81 k-points, 648-point k-mesh for the density of states): 1.8 min on 16 vCPUs (AMD EPYC).", "Together these used 1.8 vCPU-hours."]}}